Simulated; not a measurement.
{"formula": "Na3ZrV2Se6", "space_group": "C2/m", "property": "relaxed structure and formation energy", "method": {"name": "r²SCAN", "program": "dft", "known_error": "On compounds other than oxides and halides in our tests, it missed measured formation enthalpies by 0.06 eV per atom and volumes by 1.6% on average. Its competing phases and elements may have used any of our builds. Put on one zero, their energies agreed within 0.13 meV per atom in nine of ten, but about one magnetic run in fifty ended in another state."}, "notes": ["A learned potential took the relaxation's first steps, and DFT finished it. No distortion of lower symmetry was looked for, except any that an order of spins or orbitals brings, so the crystal may be unstable against one.", "The hull is built from a list of measured and predicted phases of these elements, in the same method. Most of those were relaxed by a learned potential and then loosely by DFT, which in a few left the potential's cell as it was.", "In our tests the cohesive energies of 22 transition metals missed by 0.4 eV per atom on average, and a compound carries its elements' errors in proportion.", "A label such as Na1 counts that element's sites, in the structure's order.", "Our list of phases has no other structure of this formula, so none was compared.", "Its gap is called direct or indirect in the zone of the magnetic cell, which is twice as large as the crystal's primitive cell and folds its bands.", "r²SCAN can choose the wrong magnetic order, or give one to a crystal that really has none."], "caution": "Some of these results are doubtful; see the notes after them.", "values": {"formation_energy_eV_per_atom": -1.342, "energy_above_hull_meV_per_atom": 0, "cohesive_energy_eV_per_atom": 4.13, "band_gap_eV": 0.39, "gap_is_direct": true, "least_direct_gap_eV": 0.39, "density_g_per_cm3": 4.68, "volume_Å3_per_atom": 21.76, "magnetic_order": "antiferromagnetic", "kind_of_order_is_decided_in_this_method": true, "net_moment_μB_per_formula_unit": 0.0, "dimensions_of_bonding": 3, "is_polar": false, "nearest_neighbours_Å": {"V–Se": 2.62, "Zr–Se": 2.68, "Na–Se": 2.93}, "neighbours": {"Na1": "6 Se (2 at 2.93 and 4 at 2.95 Å) [NaSe₆ octahedron, angles 79 to 101°]", "Na2": "6 Se (2 at 2.94, 2 at 2.96 and 2 at 2.97 Å) [NaSe₆ octahedron, angles 79 to 102°]", "Zr": "6 Se (2 at 2.68 and 4 at 2.70 Å) [ZrSe₆ octahedron]", "V": "6 Se (2 at 2.62, 2 at 2.63 and 2 at 2.67 Å) [VSe₆ octahedron, angles 84 to 92°]", "Se1": "2 V at 2.67 Å, 1 Zr at 2.68 Å and 3 Na (1 at 2.93 and 2 at 2.97 Å)", "Se2": "2 V at 2.62 and 2.63 Å, 1 Zr at 2.70 Å and 3 Na (1 at 2.94, 1 at 2.95 and 1 at 2.96 Å)"}, "shortest_distances_of_other_pairs_Å": {"V–V": 3.73, "Na–Na": 3.75, "Zr–V": 3.77}, "lowest_mixture_of_other_formulas": [{"formula": "Na2ZrSe3", "space_group": "C2/m", "share_of_atoms": 0.5, "formation_energy_eV_per_atom": -1.549, "structure_is_from": "the Materials Project"}, {"formula": "NaVSe2", "space_group": "C2/m", "share_of_atoms": 0.333, "formation_energy_eV_per_atom": -1.151, "structure_is_by_analogy": true}, {"formula": "VSe", "space_group": "P6_3/mmc", "share_of_atoms": 0.167, "formation_energy_eV_per_atom": -1.059, "structure_is_from": "the Materials Project"}], "energy_above_that_mixture_meV_per_atom": -7}, "structure": {"cell": {"a": 6.553, "b": 11.502, "c": 7.273, "beta": 107.7}, "sites": [["Na", "2a", 0, 0, 0], ["Na", "4g", 0, 0.3369, 0], ["Zr", "2d", 0, 0.5, 0.5], ["V", "4h", 0, 0.1721, 0.5], ["Se", "4i", 0.2287, 0, 0.7116], ["Se", "8j", 0.244, 0.3308, 0.7177]], "relaxed_in": "r²SCAN", "before_relaxation": {"source": "a calculated one from the Alexandria database", "space_group": "C2/m", "cell": {"a": 6.616, "b": 11.462, "c": 7.335, "beta": 107.54}, "sites": [["Na", "2a", 0, 0, 0], ["Na", "4g", 0, 0.3369, 0], ["Zr", "2d", 0, 0.5, 0.5], ["V", "4h", 0, 0.1675, 0.5], ["Se", "4i", 0.2256, 0, 0.7119], ["Se", "8j", 0.2436, 0.3277, 0.7129]]}}, "notes_on_the_results": {"notes": ["Through its 6 Se, each Na shares edges with 6 Na, 2 Zr and 4 V, and corners with 2 Zr and 4 V. Through its 6 Se, Zr shares edges with 6 Na and 6 V, and corners with 6 Na. Through its 6 Se, V shares edges with 6 Na, 3 Zr and 3 V, and corners with 6 Na.", "The formation energy is relative to bcc Na, ω-Zr (lower in r²SCAN than its usual form), bcc V and trigonal Se.", "The relaxed crystal is itself among the listed phases, one from Alexandria.", "In its magnetic order, a distortion strains the crystal by up to 0.8% and shifts atoms by up to 0.09 Å, which is averaged out in the structure that is given. Before that averaging, V has 6 Se at 2.58 to 2.68 Å.", "Without a U, the gap in r²SCAN of a compound with moments on an open d shell can be several times too narrow."]}, "run_times": {"relaxation_and_ground_state": ["The learned potential PET-OMat, first guess at the structure, which DFT may not use (12 atoms): 11 s on 4 vCPUs (AMD EPYC).", "r²SCAN single point, 2 runs (12 atoms): 21 s (180 k-points, light settings) and 26 s (36 k-points, spin-polarised) on 4 vCPUs (Intel Xeon).", "r²SCAN single point, 24 runs (spin-polarised): from 10 s (12 atoms, 180 k-points, light settings) to 4.2 min (24 atoms, 256 k-points) on 16 vCPUs, summing to 33 min.", "r²SCAN relaxation, 4 runs (spin-polarised): from 57 s (12 atoms, 180 k-points, 6 steps) to 5.9 min (24 atoms, 90 k-points, 7 steps) on 16 vCPUs (Intel Xeon), summing to 13 min.", "r²SCAN single point with band energies, 3 runs (24 atoms, 256 k-points, spin-polarised): from 3.1 min (bands at 30 k-points) to 4.0 min (bands at 144 k-points) on 16 vCPUs (Intel Xeon), summing to 11 min.", "Together these used 15 vCPU-hours."]}}